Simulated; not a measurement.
{"formula": "Ba2Au2SbAs", "space_group": "P-6m2", "property": "orbital make-up of the electronic states", "method": {"name": "r²SCAN+rVV10, with Löwdin's projections of the states", "program": "our DFT code", "known_error": "In our tests on 61 crystals, our DFT code and VASP agreed within 0.05 eV on a centre and 1 point on a share nine times in ten, but another choice of orbitals often changes a share by 10 to 60% of itself, and typically moves a centre by 0.1 eV, or by 0.3 for an early metal's d and 0.7 for a metal's p."}, "notes": ["Our DFT code projects the states on free atoms' orbitals, made orthogonal by Löwdin's method, and our own script averages over energy, so counts and shares are approximate.", "A shell's centre is the mean energy of the middle 80% of its filled states, over all its element's atoms, and its marks are the means around their 10% and 90% points. Its count includes its share of the bonds, so a formally empty shell has one too.", "Energies are from the Fermi level, and states are counted down to −12 eV, or −17 for Ba 5p, Sb 5s, Sb 5p, As 4s and As 4p. A shell may have gaps between its marks, so its centre is a mean and needn't be a level. Weight in a distant band can pull a mark far out, and the centre too.", "Densities of states are of both spins, and are converged to about 5%, except beside narrow peaks and in dips. Those at the Fermi level are averaged over about 0.1 eV, so beside a steep edge they take in its tail.", "The rest of the states lies in shells that aren't named, such as most elements' outer s, or in no orbital, as between the atoms. Most metals' empty p shells aren't projected on, so their neighbours' counts and shares take in part of that weight.", "The empty d shell of Ba is projected on for the shares, and not for the counts.", "The d shell of Ba is wide enough to take in part of the neighbours' states, so its weight at the Fermi level can be too high.", "These states are calculated without spin–orbit coupling, which would split Au 5d, Ba 5p and Sb 5p."], "caution": "The crystal's structure or ground state is in some doubt; see the notes after the results.", "values": {"filled_shells": {"Ba 5p": {"electrons_per_atom": 6.0, "centre_eV": -14.06, "lower_mark_eV": -14.3, "upper_mark_eV": -13.5}, "Au 5d": {"electrons_per_atom": 9.7, "centre_eV": -5.05, "lower_mark_eV": -5.9, "upper_mark_eV": -3.9}, "Sb 5s": {"electrons_per_atom": 1.7, "centre_eV": -9.7, "lower_mark_eV": -10.7, "upper_mark_eV": -4.7}, "Sb 5p": {"electrons_per_atom": 4.4, "centre_eV": -2.83, "lower_mark_eV": -6.0, "upper_mark_eV": -1.2}, "As 4s": {"electrons_per_atom": 1.8, "centre_eV": -11.14, "lower_mark_eV": -12.1, "upper_mark_eV": -7.0}, "As 4p": {"electrons_per_atom": 4.4, "centre_eV": -2.96, "lower_mark_eV": -5.9, "upper_mark_eV": -1.4}}, "states_at_the_fermi_level_per_eV_per_atom": 0.057, "mean_states_per_eV_per_atom_in_ranges_from_the_fermi_level": {"−1.5 to 0 eV": 0.26, "−0.3 to 0 eV": 0.058, "0 to 0.3 eV": 0.094, "0 to 1.5 eV": 0.45}, "shares_at_the_fermi_level_percent": {"Sb 5p": 26, "Ba 5d": 18, "As 4p": 16, "Au 5d": 12, "As 4s": 4, "Sb 5s": 3, "the rest": 21}, "states_at_the_fermi_level_per_eV_per_atom_of_its_element": {"Ba 5d": 0.031, "Au 5d": 0.02, "Sb 5s": 0.009, "Sb 5p": 0.088, "As 4s": 0.012, "As 4p": 0.056}}, "structure": {"cell": {"a": 4.67, "c": 9.172}, "sites": [["Ba", "2g", 0, 0, 0.24], ["Au", "1c", "1/3", "2/3", 0], ["Au", "1f", "2/3", "1/3", 0.5], ["Sb", "1d", "1/3", "2/3", 0.5], ["As", "1e", "2/3", "1/3", 0]], "relaxed_in": "r²SCAN+rVV10", "starting_structure": "a calculated one from the Open Quantum Materials Database"}, "ground_state": {"method": "r²SCAN+rVV10", "program": "our DFT code", "energy_above_hull_meV_per_atom": 14, "magnetic_order": "none"}, "notes_on_the_results": {"notes": ["Within 1.5 eV of the Fermi level the density of states, per eV and atom and averaged over about 0.1 eV, is highest (1.11) at the lower end of that range. Within 1.5 eV of the Fermi level it is lowest (0.051) at −0.05 eV.", "The remaining notes are on the crystal's structure and ground state.", "The ground state's bands, in r²SCAN+rVV10, touch or overlap only slightly, and that functional can close a real gap."]}, "run_times": {"this_property": ["Our DFT code, r²SCAN+rVV10 single point with density of states, 2 runs (6 atoms, 324 k-points, 1,792-point k-mesh for the density of states): 57 to 59 s each on 4 vCPUs (AMD EPYC).", "Of these, the runs added for the analysis of the shells (methods run: r²SCAN+rVV10) used 3.8 vCPU-minutes.", "Of these, the runs added for the analysis of the Fermi level (methods run: r²SCAN+rVV10) used 3.9 vCPU-minutes.", "A calculation may also rest on runs that weren't added for it."]}}